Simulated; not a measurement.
{"title": "On bare monoclinic ZrO₂(-111), one Zr atom takes 1 Me₂amd", "sort": "removal by an acid", "process": "A model of a step in thermal atomic layer etching. Materials and reagents are varied systematically, so this pair needn't be a known or workable etch.", "surface": "bare monoclinic ZrO₂(-111). The reacting atom is one of the top Zr atoms, chosen for its low coordination. It starts with 6 O as neighbours.", "notation": "Each energy is that of its equation's right side less the left, so it's negative where energy is released. What isn't in square brackets is a gas. Me₂amd is N,N'-dimethylacetamidinate.", "series": [{"series": "On oxides, a metal atom takes 1 Me₂amd", "what_changes": "the surface", "here": "bare monoclinic ZrO₂(-111)"}, {"series": "On bare monoclinic ZrO₂(-111), one Zr atom takes 1 of an anionic ligand", "what_changes": "the ligand", "here": "Me₂amd"}, {"series": "On bare monoclinic ZrO₂(-111), one Zr atom takes one Me₂amd after another", "what_changes": "their number", "here": 1}], "method": {"slab": "The slab was cut from the bulk crystal, with 3 trilayers, of which the lowest is held. Its back is bare and relaxed. For this record DFT relaxed all but the 36 held atoms of the slab's 108 (Zr₃₆O₇₂), in a periodic cell of 11.97 by 12.18 Å at 114° (1.33 nm²) that is 27.5 Å high.", "dft": "Plane-wave PAW DFT in our DFT code, with a cutoff of 570 eV (around which the plane waves fade out), the Γ point alone, Gaussian smearing of 0.02 eV and a dipole correction. Each gas is one molecule in a box, at the same cutoff. Structures were converged on r²SCAN+rVV10's own forces, to 0.03 eV/Å unless a doubt says otherwise, by our optimiser, in which a learned potential only chooses the next point. Each energy is then a single point with a search for lower electronic states, magnetic ones included. The values in HSE06-D3(BJ), rev-vdW-DF2, RPBE and ωB97M-V are such single points on r²SCAN+rVV10's structures, and not those methods' own minima or saddles. RPBE has no dispersion term, so can put a state that dispersion binds, as it does a large adsorbed molecule, far too high.", "search": "Each changed surface was searched with the potential PET-MAD-S 1.6, learned from r²SCAN without spin, with D3(BJ) added, in 432 relaxations from random starts, short hot dynamics, ligands placed anew, hops of anions and hops of protons. Only forms in which every ligand is whole and bonded to the reacting atom, and no other metal atom has moved by over 1.6 Å, were counted. Those counts include a deeper search, from new starts and with more moves of anions, for the surface with 1 Me₂amd on its Zr atom and 1 H on its O atoms. Molecules' shapes and spins were searched with the learned potential OrbMol-v2. DFT relaxed the lowest one or few of each, and its own lowest is given. A lower form may exist."}, "known_errors": ["This sort missed our check against whether acetylacetone etches oxide powders continuously, a little or not at all, which tests only an order. Over 9 cases, the energy of an atom's whole removal from one flat face in r²SCAN+rVV10 put 7 of 20 like pairs (35%) in the measured order, where the mark was 75% and chance gives 50%. So these energies alone don't tell which oxides an acid etches. No other acid was tested. Split afterwards, 4 of 6 pairs of one valence were right, but only 3 of the other 14. The likely reason is that these energies lack the entropy of the gas that is used up, and so favour a metal that takes more ligands.", "A search with twice the effort and another seed led DFT to a form of one of the changed surfaces over 0.1 eV lower in 11 of 46 repeated cases (by up to 1.33 eV). Those repeats were made without any deeper search. On halides, slabs with 1.5 to 2.1 times the atoms changed 12 cases' energies by 0.076 eV on average (2.1% of their mean size), and by at most 0.22. VASP, on the same structures and where it found the same total moments, changed 26 cases' energies by 0.035 eV on average (1.3% of their mean size), and by at most 0.18. A finer k-mesh changed 24 cases' energies by 0.007 eV on average (0.2% of their mean size), and by at most 0.08.", "With two or more ligands on the atom, one search alone can miss a far lower form. ", "Molecules and crystals passed our check of the changes between like cases, against measured or tabulated enthalpies, which include the vibrations that these energies lack. r²SCAN+rVV10's mean errors, with their shares of the enthalpies' mean size, were 0.17 eV (5%) for 19 sublimations of halides, 0.10 eV (9%) for 13 gaseous dimers and adducts, 0.31 eV (33%) for 9 gas reactions that each exchange two to four F for Cl (half of it from InF₃ alone) and 0.33 eV (35%) for 4 reactions that form gaseous acetylacetonates. In the first two groups its values mostly lie above the enthalpies. On r²SCAN+rVV10's structures the four shares were 4, 8, 50 and 52% in HSE06-D3(BJ); 11, 10, 39 and 46% in rev-vdW-DF2; 43, 42, 41 and 53% in RPBE; 4, 5, 35 and 24% in ωB97M-V.", "Energies are electronic ones, extrapolated to no smearing, with no zero-point, thermal or entropy terms and no spin–orbit coupling. They hold for this slab and coverage, and the slab's size wasn't varied for this case.", "These are differences between minima. No barrier was calculated, nor any decomposition of the ligands, and each gas is the one written molecule, though some would condense or form larger ones."], "values": [{"quantity": "energy to take up the last ligand from its acid", "definition": "[the starting surface] + H(Me₂amd) → [the surface with 1 Me₂amd on its Zr atom and 1 H on its O atoms]", "eV": {"r²SCAN+rVV10": -2.08, "HSE06-D3(BJ)": -2.11, "rev-vdW-DF2": -1.75, "RPBE": -0.23, "ωB97M-V": -2.23}, "agreement": "The 4 methods with dispersion agree on the sign, and span 0.48 eV, or 23% of r²SCAN+rVV10's value. RPBE, without dispersion, has the same sign as r²SCAN+rVV10."}], "states": {"about": "All of these are r²SCAN+rVV10's, unless a key names another method. An atom's number is its place in the cell, and a bonded neighbour is any atom within about 1.3 times the sum of the covalent radii. A slab's gap and edges are those of the whole thin slab at its k-points, surface states and underside included, so they aren't the material's own. The dipole is the whole cell's, and is positive where its positive end is on top. Numbers differ from state to state. Positions are those of the reacting atom, its ligands and their bonded neighbours, or of the atoms around a vacancy, with the vacuum along +z.", "each": [{"state": "the starting surface", "formula": "Zr₃₆O₇₂", "bonded_neighbours_Å": {"Zr99": "O106 1.98, O75 2.00, O96 2.13, O78 2.26, O105 2.27, O102 2.28"}, "bonds_that_tie_it_to_the_surface_Å": {"Zr99": [1.98, 2.0, 2.13, 2.26, 2.27, 2.28]}, "bader_charges_e": {"Zr99": 2.65}, "gap_eV": {"r²SCAN+rVV10": 4.17, "HSE06-D3(BJ)": 5.26}, "band_edges_from_the_vacuum_eV": {"r²SCAN+rVV10": {"highest_filled": -6.88, "lowest_empty": -2.71}, "HSE06-D3(BJ)": {"highest_filled": -7.57, "lowest_empty": -2.31}}, "dipole_e_Å": 0.0, "positions_Å": "O75 -0.26 2.79 12.31; O78 -3.07 3.64 12.66; O96 0.11 5.24 13.88; Zr99 -1.19 3.55 13.91; O102 -2.42 1.66 14.27; O105 -2.34 5.45 14.36; O106 0.34 2.67 14.81"}, {"state": "the surface with 1 Me₂amd on its Zr atom and 1 H on its O atoms", "formula": "Zr₃₆C₄H₁₀N₂O₇₂", "other_starts_relaxed_by_dft_lie_higher_by_eV": [0.0, 0.26], "bonded_neighbours_Å": {"Zr99": "O75 2.11, O96 2.14, O78 2.15, O105 2.20, O106 2.22, O102 2.26, N109 2.28", "H124": "O106 0.96"}, "bonds_that_tie_it_to_the_surface_Å": {"Zr99": [2.11, 2.14, 2.15, 2.2, 2.22, 2.26]}, "ligands'_bonds_to_metal_atoms_Å": ["Me₂amd: N109–Zr99 2.28, N113–Zr89 2.31"], "rise_from_its_starting_place_Å": 0.08, "bader_charges_e": {"Zr99": 2.7, "N109": -1.3, "N113": -1.28, "sum over the ligands": -0.61}, "gap_eV": {"r²SCAN+rVV10": 3.33, "HSE06-D3(BJ)": 4.24}, "band_edges_from_the_vacuum_eV": {"r²SCAN+rVV10": {"highest_filled": -5.11, "lowest_empty": -1.78}, "HSE06-D3(BJ)": {"highest_filled": -5.63, "lowest_empty": -1.38}}, "dipole_e_Å": 0.7, "positions_Å": "O75 -0.22 2.74 12.39; O78 -3.01 3.65 12.71; Zr89 -4.25 2.11 13.52; O96 0.13 5.23 13.98; Zr99 -1.28 3.62 13.99; O102 -2.25 1.59 14.14; O105 -2.33 5.54 14.29; O106 0.50 2.64 14.88; N109 -1.97 3.46 16.16; C110 -0.97 3.69 17.18; C111 -3.20 3.17 16.53; C112 -3.48 2.93 18.00; N113 -4.20 3.05 15.63; C114 -5.54 3.30 16.19; H115 -0.18 4.33 16.76; H116 -1.36 4.23 18.04; H117 -0.50 2.77 17.53; H118 -3.65 3.86 18.55; H119 -4.36 2.29 18.13; H120 -2.63 2.43 18.46; H121 -5.51 3.79 17.16; H122 -6.05 4.03 15.56; H123 -6.14 2.38 16.28; H124 1.00 2.98 15.62"}, {"state": "H(Me₂amd)", "formula": "C₄H₁₀N₂", "other_starts_relaxed_by_dft_lie_higher_by_eV": [0.05], "bonded_neighbours_Å": {"H1": "N2 1.00"}, "bader_charges_e": {"H1": 0.39, "N6": -1.24}}]}, "run_times": ["r²SCAN+rVV10 relaxation in our DFT code, with the learned potential PET-MAD choosing the steps, 4 runs (108 to 124 atoms): 32 to 65 s each on 16 vCPUs (AMD EPYC, Intel Xeon).", "r²SCAN+rVV10 single point in our DFT code, with a search for lower electronic states, 4 runs (108 to 124 atoms): 66 to 323 s each on 16 vCPUs (AMD EPYC, Intel Xeon).", "search for low forms with the learned potential PET-MAD and D3(BJ), 3 runs (111 to 124 atoms): 1,629 to 2,770 s each on 16 vCPUs (AMD EPYC, Intel Xeon).", "search for low forms with the learned potential PET-MAD and D3(BJ), 2 runs (108 to 111 atoms): 1,792 to 2,085 s each on 32 vCPUs (AMD EPYC, Intel Xeon).", "rev-vdW-DF2 single point in our DFT code, with a search for lower electronic states, 2 runs (108 to 124 atoms): 32 to 94 s each on 16 vCPUs (AMD EPYC, Intel Xeon).", "RPBE single point in our DFT code, with a search for lower electronic states, 2 runs (108 to 124 atoms): 24 to 102 s each on 16 vCPUs (AMD EPYC).", "HSE06-D3(BJ) single point in our DFT code, with a search for lower electronic states (108 atoms): 20 s on one H200.", "ωB97M-V single point in our DFT code, with a search for lower electronic states (108 atoms): 36 s on one H200.", "HSE06-D3(BJ) single point in our DFT code, with a search for lower electronic states (124 atoms): 447 s on 16 vCPUs (AMD EPYC).", "ωB97M-V single point in our DFT code, with a search for lower electronic states (124 atoms): 3,966 s on 16 vCPUs (Intel Xeon).", "search for a molecule's low forms with the learned potential OrbMol-v2 (16 atoms): 80 s on 8 vCPUs (AMD EPYC).", "r²SCAN+rVV10 relaxation of a molecule in our DFT code, with the learned potential OrbMol-v2 choosing the steps, 2 runs (16 atoms): 28 to 30 s each on 16 vCPUs (AMD EPYC).", "r²SCAN+rVV10 single point of a molecule in our DFT code, with a search for lower electronic states, 2 runs (16 atoms): 45 to 47 s each on 8 vCPUs (AMD EPYC).", "rev-vdW-DF2 single point of a molecule in our DFT code, with a search for lower electronic states (16 atoms): 47 s on 8 vCPUs (AMD EPYC).", "RPBE single point of a molecule in our DFT code, with a search for lower electronic states (16 atoms): 29 s on 8 vCPUs (AMD EPYC).", "HSE06-D3(BJ) single point of a molecule in our DFT code, with a search for lower electronic states (16 atoms): 27 s on 16 vCPUs (AMD EPYC).", "ωB97M-V single point of a molecule in our DFT code, with a search for lower electronic states (16 atoms): 129 s on 16 vCPUs (AMD EPYC)."]}